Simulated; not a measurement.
{"material": "amorphous Si₂N₂O", "defect": "O in place of N", "method": "These results are calculated by density functional theory, in the hybrid HSE06 unless a key names another functional. The film is modelled by 6 periodic cells, with no surface, which were chosen from 32 for a low energy, a wide gap and few dangling bonds. First the learned potential PET-MAD-S 1.6 quenched 1 from the melt at about 60 K/ps, with springs to keep hot anions from pairing; learned NEP potentials quenched 5 from the melt at about 4 K/ps and a chosen density, with springs against gas molecules, and the learned PET-MAD-S 1.6 annealed those. r²SCAN then aged each by keeping whichever of over 100 local disturbances lowered it, and r²SCAN+rVV10 relaxed it to zero stress. Plain r²SCAN then relaxed its atoms once more. Each site is a random N atom of a cell. The film only relaxes about the defect, and isn't melted or annealed with it, so an impurity that was there during growth may be bonded otherwise. Our plane-wave PAW DFT code relaxed each charge at fixed volume and spin, first in r²SCAN (500 eV) from distorted starts and from the neighbouring charges' structures, and then in HSE06 (450 eV) from the best of those, at the k-point (¼, ¼, ¼), with Γ too for the band edges. Spin–orbit coupling and zero-point motion are left out. Charged cells have Kumagai and Oba's correction, and vertical levels that of Gake et al., both in our own code, with the film's dielectric constants from perturbation theory in r²SCAN, at Γ in one to three of its cells.", "known_error": "In our tests, mostly on vacancies, H and main-group guests in oxides and nitrides, a site's thermodynamic level in HSE06 moved by 0.05 eV in VASP at the same structures (root mean square), by 0.2 in a cell four times as large, and by 0.2 with 60% more starts, which moved a mean of six sites by 0.1. Most hardly moved, and a few by 1 eV or more. Those starts moved HSE06's vertical levels by 0.4 eV, and formation energies in both HSE06 and r²SCAN by 0.2, apart from two sites in Si₃N₄. Where we compared them, HSE06's gaps of such cells lay from about 1.5 eV under measured ones (SiO₂ and AlN) to about 1 over (Nb₂O₅), so whether a level near an edge is in a real film's gap isn't settled.", "check_against_measurements": "We found no measured level of an identified defect in an amorphous nitride. In HSE06, eleven vertical levels in amorphous oxides were 0.9 eV from measured absorption, photoemission and detrapping energies (root mean square), which misses our bar of 0.6, though an absorption also has the attraction that these leave out. The error in a change was 1.2 eV, against 2.1 for predicting none. HSE06's thermodynamic levels in two silicate glasses failed against redox potentials in melts: under 80% of pairs were in order, and changes were worse than predicting none. A melt compensates each charge and these cells don't, and the errors follow the defect's charge, by about 1 eV for each unit.", "warnings": ["Some of these results are doubtful; see the notes after them."], "definitions": "A level is the Fermi level at which two relaxed charges are equal in energy, whatever barrier lies between them. A vertical level keeps the atoms of its first charge, and has no attraction between electron and hole. Each method's edges are its own highest filled and lowest empty levels of the same cell with nothing added. They can be tail states, and they and the film's own traps can lie on the miscoordinated atoms that a fast quench leaves. U is the level at which a charge gains an electron less that at which it loses one. It is given only at sites where every carrier is on or beside the defect, so its mean needn't be the difference of the mean levels. A carrier counts as spread if under about half of it lies in a sphere of 15 atoms' volume. So small a cell can't hold a shallow, hydrogen-like state. A state with no unpaired electron is spin-restricted. Each method has its own state of each charge, which is the lowest that it found, except that one with a spread carrier has to be 0.7 eV lower to count, and one with a carrier trapped elsewhere 0.5 eV. Charges that weren't tried can be lower, as the film itself can trap further carriers. A bond is any contact within 0.45 Å of the covalent radii's sum that no third atom bridges at over 80°. Formation energies have the Fermi level at the method's own valence edge, and exchange atoms with O₂ molecules and N₂ molecules. They leave out what the glass itself gained, where undoing the defect shows a gain.", "charges_tried": ["+1", "0", "−1"], "sites": 6, "levels": [{"charges": "+1/0", "above_valence_edge_in_hse06_ev": {"mean": 2.98, "standard_deviation": 0.14, "sites": 6}, "below_conduction_edge_in_hse06_ev": {"mean": 1.7, "standard_deviation": 0.29, "sites": 6}, "above_valence_edge_by_site_in_hse06_ev": [2.88, 3.09, 2.77, 3.16, 2.97, 3.01], "above_valence_edge_where_all_carriers_are_on_or_beside_the_defect_in_hse06_ev": {"mean": 3.0, "standard_deviation": 0.17, "sites": 4}, "above_valence_edge_in_r2scan_ev": {"mean": 2.29, "standard_deviation": 0.2, "sites": 6}, "notes_on_hse06": ["At 4 of the 6 sites the spin changes on the atoms beside the O, and hardly on the O itself.", "At 2 of the 6 sites a carrier lies mainly on the film's atoms beyond the defect's first neighbours at charge 0, in a trap that the film has anyway or that the defect made."]}, {"charges": "0/−1", "above_valence_edge_in_hse06_ev": {"mean": 2.03, "standard_deviation": 0.93, "sites": 6}, "below_conduction_edge_in_hse06_ev": {"mean": 2.66, "standard_deviation": 0.95, "sites": 6}, "above_valence_edge_by_site_in_hse06_ev": [2.2, 2.64, 1.35, 1.06, 1.4, 3.5], "above_valence_edge_where_all_carriers_are_on_or_beside_the_defect_in_hse06_ev": {"mean": 1.68, "standard_deviation": 0.84, "sites": 3}, "above_valence_edge_in_r2scan_ev": {"mean": 1.43, "standard_deviation": 0.96, "sites": 6}, "notes_on_hse06": ["At 3 of the 6 sites the spin changes on the atoms beside the O, and hardly on the O itself.", "At 2 of the 6 sites a carrier lies mainly on the film's atoms beyond the defect's first neighbours at charge 0 and −1, in a trap that the film has anyway or that the defect made.", "At 1 of the 6 sites a carrier lies mainly on the film's atoms beyond the defect's first neighbours at charge −1, in a trap that the film has anyway or that the defect made."]}, {"charges": "+1/−1", "above_valence_edge_in_hse06_ev": {"mean": 2.5, "standard_deviation": 0.48, "sites": 6}, "below_conduction_edge_in_hse06_ev": {"mean": 2.18, "standard_deviation": 0.52, "sites": 6}, "above_valence_edge_by_site_in_hse06_ev": [2.54, 2.86, 2.06, 2.11, 2.19, 3.26], "above_valence_edge_where_all_carriers_are_on_or_beside_the_defect_in_hse06_ev": {"mean": 2.35, "standard_deviation": 0.45, "sites": 3}, "above_valence_edge_in_r2scan_ev": {"mean": 1.86, "standard_deviation": 0.47, "sites": 6}, "notes_on_hse06": ["At 3 of the 6 sites a carrier lies mainly on the film's atoms beyond the defect's first neighbours at charge −1, in a trap that the film has anyway or that the defect made."]}], "vertical_levels": [{"from_charge": "0", "to_charge": "+1", "above_valence_edge_in_hse06_ev": {"mean": 0.31, "standard_deviation": 0.66, "sites": 4}, "below_conduction_edge_in_hse06_ev": {"mean": 4.28, "standard_deviation": 0.52, "sites": 4}, "above_valence_edge_by_site_in_hse06_ev": [null, 0.76, -0.4, 0.98, -0.11, null], "notes_on_hse06": ["At 2 of the 6 sites there is no value, as a carrier lay away from the defect, the orbital nearest the gap wasn't the defect's, the changed state wasn't found on it, or a calculation failed. The mean leaves such sites out.", "At 2 of the 6 sites it lies within the valence band."]}, {"from_charge": "0", "to_charge": "−1", "above_valence_edge_in_hse06_ev": {"mean": 4.24, "standard_deviation": 0.73, "sites": 4}, "below_conduction_edge_in_hse06_ev": {"mean": 0.35, "standard_deviation": 0.67, "sites": 4}, "above_valence_edge_by_site_in_hse06_ev": [null, 5.02, 3.71, 4.7, 3.52, null], "notes_on_hse06": ["At 2 of the 6 sites there is no value, as a carrier lay away from the defect, the orbital nearest the gap wasn't the defect's, the changed state wasn't found on it, or a calculation failed. The mean leaves such sites out.", "At 1 of the 6 sites it lies within the conduction band."]}], "u_by_charge_in_hse06_ev": {"0": {"mean": -1.32, "standard_deviation": 0.83, "sites": 3}}, "states_in_hse06": [{"charge": "+1", "sites_where_it_is_the_lowest_of_the_charges_tried_somewhere_in_the_gap": 6, "sites_by_unpaired_electrons": {"0": 6}, "bonds_of_the_added_O": {"Si": {"mean_number": 2.7, "mean_length_angstrom": 1.76}}, "formation_energy_in_hse06_ev": {"mean": -3.64, "standard_deviation": 0.42, "sites": 6}, "formation_energy_in_r2scan_ev": {"mean": -3.0, "standard_deviation": 0.42, "sites": 6}}, {"charge": "0", "sites_by_where_its_carriers_lie": {"on or beside the defect": 4, "some trapped elsewhere in the film": 2}, "sites_where_it_is_the_lowest_of_the_charges_tried_somewhere_in_the_gap": 1, "sites_by_unpaired_electrons": {"1": 6}, "sites_by_element_with_most_spin": {"Si": 6}, "the_guests_spin_and_bonds_are_of": "the 4 of these sites with no carrier elsewhere", "spin_on_the_added_O_where_the_state_has_unpaired_electrons": {"mean": 0.07, "standard_deviation": 0.03, "sites": 4}, "bonds_of_the_added_O": {"Si": {"mean_number": 2.2, "mean_length_angstrom": 1.7}}, "formation_energy_in_hse06_ev": {"mean": -0.65, "standard_deviation": 0.35, "sites": 6}, "formation_energy_in_r2scan_ev": {"mean": -0.71, "standard_deviation": 0.42, "sites": 6}}, {"charge": "−1", "sites_by_where_its_carriers_lie": {"some trapped elsewhere in the film": 3, "on or beside the defect": 3}, "sites_where_it_is_the_lowest_of_the_charges_tried_somewhere_in_the_gap": 6, "sites_by_unpaired_electrons": {"0": 6}, "the_guests_spin_and_bonds_are_of": "the 3 of these sites with no carrier elsewhere", "bonds_of_the_added_O": {"Si": {"mean_number": 2.0, "mean_length_angstrom": 1.66}}, "formation_energy_in_hse06_ev": {"mean": 1.37, "standard_deviation": 0.85, "sites": 6}, "formation_energy_in_r2scan_ev": {"mean": 0.71, "standard_deviation": 0.87, "sites": 6}}], "film": {"cells": 6, "atoms_in_a_cell": {"N": 44, "O": 22, "Si": 44}, "atoms_of_all_its_cells_by_number_of_bonds_in_r2scan": {"N": {"2": 3, "3": 257, "4": 4}, "O": {"2": 128, "3": 4}, "Si": {"4": 259, "5": 5}}, "density_in_r2scan_rvv10_g_per_cm3": 2.84, "static_dielectric_constant_in_r2scan": 6.31, "electronic_dielectric_constant_in_r2scan": 3.33, "gap_in_hse06_ev": 4.68, "gap_in_r2scan_ev": 3.73, "cells_found_to_trap_one_hole_stably_with_nothing_added_in_hse06": "6 of 6", "level_of_that_hole_above_valence_edge_in_hse06_ev": {"mean": 0.44, "standard_deviation": 0.3, "sites": 6}, "cells_found_to_trap_one_electron_stably_with_nothing_added_in_hse06": "6 of 6", "level_of_that_electron_above_valence_edge_in_hse06_ev": {"mean": 3.75, "standard_deviation": 0.5, "sites": 6}}, "notes_on_the_results": {"warnings": ["In Si₃N₄, in both HSE06 and r²SCAN, a longer search lowered a few sites of defects in place of N by 2 eV or more, as the network rebonded about them, so these formation energies are the least settled."]}, "run_times": ["a batch of r²SCAN relaxations in our DFT code, 88 runs (110 atoms): 11 to 723 s each on 16 vCPUs (AMD EPYC).", "a batch of r²SCAN single points in our DFT code, 6 runs (110 atoms): 8 to 13 s each on 16 vCPUs (AMD EPYC).", "a batch of HSE06 relaxations in our DFT code, 34 runs (2 to 110 atoms): 13 to 865 s each on 16 vCPUs (AMD EPYC, Intel Xeon).", "a batch of HSE06 single points in our DFT code, 10 runs (110 atoms): 23 to 159 s each on 16 vCPUs (AMD EPYC)."]}